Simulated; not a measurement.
{"formula": "Mn3Ni12Ga", "space_group": "P4/mmm", "property": "relaxed structure and formation energy", "method": {"name": "r²SCAN", "program": "dft", "known_error": "On magnetic metals in our tests, it missed measured formation enthalpies by 0.08 eV per atom and volumes by 2% on average. Its competing phases and elements may have used any of our builds. Put on one zero, their energies agreed within 0.13 meV per atom in nine of ten, but about one magnetic run in fifty ended in another state."}, "notes": ["A learned potential took the relaxation's first steps, and DFT finished it. No distortion of lower symmetry was looked for, except any that an order of spins or orbitals brings, so the crystal may be unstable against one.", "The hull is built from a list of measured and predicted phases of these elements, in the same method. Most of those were relaxed by a learned potential and then loosely by DFT, which in a few left the potential's cell as it was.", "In our tests the cohesive energies of 22 transition metals missed by 0.4 eV per atom on average, and a compound carries its elements' errors in proportion.", "The states at the Fermi level are averaged over about 0.1 eV.", "A label such as Mn1 counts that element's sites, in the structure's order.", "The formation energy is relative to antiferromagnetic δ-Mn (lower in r²SCAN than its usual form), ferromagnetic fcc Ni and α-Ga.", "Our list of phases has no other structure of this formula, so none was compared.", "r²SCAN can give a metal moments that are too large, or that the real one lacks, and can choose the wrong order."], "values": {"formation_energy_eV_per_atom": -0.221, "energy_above_hull_meV_per_atom": 0, "cohesive_energy_eV_per_atom": 4.49, "band_gap_eV": 0.0, "states_at_fermi_level_per_eV_per_atom": 0.43, "unenhanced_sommerfeld_coefficient_mJ_per_K2_per_mol_of_atoms": 1.01, "density_g_per_cm3": 8.74, "volume_Å3_per_atom": 11.14, "magnetic_order": "ferromagnetic", "kind_of_order_is_decided_in_this_method": true, "net_moment_μB_per_formula_unit": 17.44, "dimensions_of_bonding": 3, "is_polar": false, "nearest_neighbours_Å": {"Ni–Ga": 2.49, "Ni–Ni": 2.49, "Mn–Ni": 2.51}, "neighbours": {"Mn1 and Mn2": "12 Ni at 2.51 Å [cuboctahedron]", "Ni1, Ni3 and Ni4": "8 Ni at 2.50 to 2.52 Å and 4 Mn at 2.51 Å [cuboctahedron]", "Ni2": "8 Ni at 2.49 Å and 4 Ga at 2.51 Å [cuboctahedron]", "Ni5": "8 Ni (2 at 2.49, 2 at 2.50 and 4 at 2.51 Å), 2 Ga at 2.49 Å and 2 Mn at 2.51 Å [cuboctahedron]", "Ga": "12 Ni (8 at 2.49 and 4 at 2.51 Å) [cuboctahedron]"}, "shortest_distances_of_other_pairs_Å": {"Mn–Ga": 3.52, "Mn–Mn": 3.54, "Ga–Ga": 3.55}, "lowest_mixture_of_other_formulas": [{"formula": "MnNi3", "space_group": "Pm-3m", "share_of_atoms": 0.75, "formation_energy_eV_per_atom": -0.203, "structure_is_from": "the Materials Project"}, {"formula": "Ni3Ga", "space_group": "Pm-3m", "share_of_atoms": 0.25, "formation_energy_eV_per_atom": -0.278, "structure_is_from": "the Materials Project"}], "energy_above_that_mixture_meV_per_atom": 0}, "structure": {"cell": {"a": 3.553, "c": 14.125}, "sites": [["Mn", "1a", 0, 0, 0], ["Mn", "2g", 0, 0, 0.2507], ["Ni", "1c", 0.5, 0.5, 0], ["Ni", "1d", 0.5, 0.5, 0.5], ["Ni", "2h", 0.5, 0.5, 0.2514], ["Ni", "4i", 0, 0.5, 0.1254], ["Ni", "4i", 0, 0.5, 0.3761], ["Ga", "1b", 0, 0, 0.5]], "relaxed_in": "r²SCAN", "before_relaxation": {"source": "a calculated one from the Alexandria database", "space_group": "P4/mmm", "cell": {"a": 3.567, "c": 14.285}, "sites": [["Mn", "1a", 0, 0, 0], ["Mn", "2g", 0, 0, 0.25], ["Ni", "1c", 0.5, 0.5, 0], ["Ni", "1d", 0.5, 0.5, 0.5], ["Ni", "2h", 0.5, 0.5, 0.25], ["Ni", "4i", 0, 0.5, 0.1249], ["Ni", "4i", 0, 0.5, 0.3743], ["Ga", "1b", 0, 0, 0.5]]}}, "notes_on_the_results": {"notes": ["The relaxed crystal is itself among the listed phases, one from Alexandria."]}, "run_times": {"relaxation_and_ground_state": ["The learned potential PET-OMat, first guess at the structure, which DFT may not use (16 atoms): 12 s on 4 vCPUs (AMD EPYC).", "r²SCAN single point, 4 runs (16 atoms, spin-polarised): from 14 s (50 k-points) to 38 s (256 k-points, light settings) on 4 vCPUs, summing to 2.0 min.", "r²SCAN single point, 11 runs (spin-polarised): from 21 s (32 atoms, 128 k-points, light settings) to 1.7 min (64 atoms, 64 k-points, light settings) on 16 vCPUs (AMD EPYC), summing to 8.6 min.", "r²SCAN relaxation (16 atoms, 256 k-points, spin-polarised, 5 steps): 24 s on 16 vCPUs (AMD EPYC).", "r²SCAN single point, 3 runs (32 atoms, 128 k-points, spin-polarised, light settings): 58 to 94 s each on 16 vCPUs (AMD EPYC), summing to 3.5 min.", "r²SCAN single point with band energies (16 atoms, 1,176 k-points, bands at 141 k-points, spin-polarised): 68 s on 16 vCPUs (AMD EPYC).", "Together these used 3.8 vCPU-hours."]}}